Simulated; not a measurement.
{"material": "amorphous SiO₂/largely crystalline HfO₂ with an oxide layer of 75% Ag and 25% Sr", "family": "dipole layers between amorphous silica and largely crystalline hafnia", "design": {"dopant": "Ag", "codopant": "Sr", "share": 25}, "added_cations_1e14_per_cm2": {"Ag": 5.44, "Sr": 1.81}, "method": "Learned potentials made this structure. NEP89 quenched the two films, and PET-MAD relaxed them, and then, with every mass set to 25 u, melted the middle of the stack at 5000 K, held it at 3200 K for 4.5 ps, cooled it to 1400 K in 9 ps and then to 100 K, and relaxed it. r²SCAN at 500 eV (PAW, Γ point, dipole correction) then relaxed it for up to 12 steps, towards 0.12 eV/Å. Atoms tagged 0 stayed where the potentials put them, and those tagged 2 moved as one body. The undoped stacks' and crystalline oxides' values were calculated beforehand in the DFT code, with the same PAW files. A threshold shift is the vacuum step of a blank, which is the same stack with a layer of HfO₂, less this stack's.", "check_against_measurements": "This method missed its check: for six elements, differences between mean shifts were 0.32 V off, where 0.25 was allowed and predicting no change gives 0.44. That supports a large change's direction, and not its size. The other quantities are unchecked. No measured shift was compared for Ag. Measured with Sr alone, in other stacks: the most negative of five caps of unknown dose (Kirsch et al., Applied Physics Letters, 2008), whose shifts were 0.25 to 0.6 V in size (Sivasubramani et al., VLSI Symposium 2007).", "limits": "There is no silicon channel, gate metal or fixed charge, and the layer was put at the interface by hand. The potentials have no explicit long-range electrostatics. PET-MAD's energies favour large dipoles more than r²SCAN's do, so it probably exaggerates differences between layers. The slab's free faces can set its gap. The melt's height is fixed by an assumed volume for each oxide, which the added thickness mostly repeats.", "note": "This is one small glass. Its step scatters from glass to glass by 0.6 to 1.2 V, depending on the layer, so only the mean of many is a prediction. A state's shares are as the DFT code divides it among the atoms, and another division would give other shares.", "zero_of_the_shifts": "The blank only adds HfO₂ to HfO₂, which should shift nothing, yet its vacuum step lies 0.26 ± 0.05 V from that of the stack with no layer, for an unknown cause. So the zero of these shifts is unsure by about that much, and those from the blank were mostly more negative than the measured ones.", "threshold_shift_of_all_cells_V": {"mean": -1.051, "standard_error": 0.075, "cells": 123, "mean_from_the_stack_with_no_layer": -0.787}, "r2SCAN": {"vacuum_step_hafnia_less_silica_eV": -0.647, "slab_gap_eV": 1.389, "highest_filled_state_shares": {"O": 0.5, "Si": 0.01, "Hf": 0.02, "Ag": 0.47, "Sr": 0.01}, "lowest_empty_state_shares": {"O": 0.36, "Si": 0.02, "Hf": 0.03, "Ag": 0.59, "Sr": 0.0}, "threshold_shift_V": -0.979, "largest_force_left_eV_per_angstrom": 0.064, "dopants": {"Ag": {"effective_coordination_number": 2.96, "oxygen_bond_angstrom": 2.301, "share_of_its_oxygens_on_Si": 0.38, "share_of_its_oxygens_on_Hf": 0.69}, "Sr": {"effective_coordination_number": 5.5, "oxygen_bond_angstrom": 2.561, "share_of_its_oxygens_on_Si": 0.27, "share_of_its_oxygens_on_Hf": 0.73}}, "Si_O_Si_bridges": 45, "oxygens_on_one_Si": 6, "O_O_bonds": 0}, "structure_from_the_learned_potentials": {"cell_angstrom": [10.5, 10.5, 28.0], "elements": "O Si O O O O O O O O O O O Si Si Si O O Si Si O O O O Si Si O Si Si O Si O Si O O O O Si O Si Si O O O Si O O O O O Si O O O O O O O Si O Si O Si O O Si Si Si Si O O O O Hf O O O Hf O O O Hf O O Hf O O Hf Hf O O Hf O O O O Hf O O O O Hf Hf O Hf O Hf Hf O Hf O O O Hf O O Hf O O Hf O O O Hf Hf O Hf O O O O Hf Hf O O Hf O O O O O Hf O O Ag Ag O Ag O Ag O Sr Ag O Sr Ag O", "tags": "1001100011101111001100100000111001101100011111010110100111100001110011001211212221112211222111111221212222212112122211212211211122122112211122211111111111111", "positions_angstrom": [[9.731, 10.453, 11.712], [8.002, 7.991, 5.9], [7.133, 3.147, 7.27], [7.874, 6.625, 9.372], [3.252, 8.75, 10.156], [8.863, 3.274, 5.363], [6.727, 7.056, 5.513], [1.797, 2.548, 8.35], [0.783, 8.587, 10.797], [2.457, 8.251, 12.759], [4.995, 6.541, 9.722], [3.029, 1.208, 6.436], [1.6, 0.776, 11.75], [6.33, 9.076, 11.891], [9.911, 3.489, 11.627], [3.722, 9.002, 13.548], [7.755, 9.486, 5.238], [6.931, 1.698, 5.014], [4.293, 3.784, 11.916], [3.19, 1.008, 11.906], [6.109, 5.636, 7.646], [7.339, 0.576, 7.374], [0.093, 3.061, 10.237], [2.779, 5.827, 8.251], [5.842, 5.8, 6.059], [6.678, 1.872, 8.141], [9.803, 2.257, 7.818], [6.895, 0.259, 5.815], [4.348, 9.815, 9.677], [2.439, 6.478, 10.766], [2.246, 8.05, 11.162], [10.271, 7.116, 8.031], [10.006, 3.238, 6.5], [3.305, 2.569, 12.312], [4.236, 4.921, 13.084], [5.298, 10.439, 5.818], [5.758, 3.073, 11.818], [6.941, 3.222, 10.733], [10.113, 4.796, 6.946], [2.876, 5.554, 6.652], [8.895, 7.682, 8.689], [7.082, 1.984, 9.698], [8.294, 3.484, 11.556], [5.781, 9.444, 10.331], [10.288, 9.777, 10.337], [7.723, 3.346, 15.025], [8.03, 8.326, 7.484], [3.783, 4.358, 10.457], [1.516, 6.285, 6.066], [7.336, 7.818, 11.912], [0.25, 0.86, 12.626], [4.183, 9.732, 7.983], [5.01, 8.46, 12.735], [0.881, 2.665, 5.851], [4.234, 6.1, 5.928], [9.119, 8.945, 9.651], [3.659, 0.096, 13.156], [3.875, 0.704, 10.456], [3.522, 5.802, 9.724], [3.01, 3.944, 6.458], [10.464, 6.344, 6.607], [6.355, 4.455, 5.243], [4.367, 0.51, 7.021], [10.264, 4.843, 12.446], [0.354, 0.469, 9.384], [6.426, 5.93, 9.179], [2.219, 2.569, 6.77], [7.271, 3.165, 5.658], [0.393, 2.045, 8.995], [6.593, 4.514, 9.888], [9.401, 7.14, 5.601], [5.075, 1.674, 7.924], [0.486, 4.645, 19.044], [9.145, 9.971, 22.558], [2.355, 9.363, 18.119], [0.364, 1.89, 19.329], [5.644, 8.508, 21.165], [9.268, 5.877, 18.868], [2.145, 0.731, 20.978], [2.146, 3.256, 21.167], [7.395, 0.765, 22.934], [9.147, 4.593, 14.324], [8.492, 9.94, 15.588], [3.719, 8.676, 15.116], [7.394, 7.389, 21.455], [3.893, 6.016, 22.926], [5.129, 9.564, 17.719], [10.256, 0.145, 15.979], [2.145, 9.973, 22.56], [3.896, 8.824, 22.986], [9.143, 0.725, 20.975], [5.747, 0.641, 18.74], [9.196, 1.747, 17.12], [7.377, 6.755, 19.248], [2.229, 4.05, 17.38], [8.909, 4.21, 17.806], [7.412, 3.039, 17.018], [3.895, 0.765, 22.93], [2.145, 8.506, 21.168], [6.241, 4.508, 17.517], [5.646, 5.982, 20.973], [2.329, 5.544, 18.896], [3.895, 2.14, 21.459], [9.145, 3.251, 21.17], [5.645, 4.725, 22.555], [7.392, 3.575, 22.985], [3.893, 7.392, 21.457], [0.33, 3.277, 17.496], [7.394, 8.823, 22.982], [3.814, 8.251, 17.124], [3.828, 1.445, 19.182], [0.396, 3.572, 22.985], [7.475, 9.985, 18.82], [5.646, 9.974, 22.558], [9.146, 8.502, 21.167], [0.392, 6.013, 22.935], [8.973, 0.73, 18.924], [3.898, 7.192, 19.229], [9.148, 5.975, 20.974], [2.011, 0.712, 18.714], [2.139, 5.98, 20.976], [3.895, 3.575, 22.984], [0.45, 7.154, 19.408], [0.621, 8.141, 17.584], [0.394, 7.386, 21.46], [2.195, 6.829, 17.22], [5.503, 5.853, 18.812], [8.445, 6.319, 14.496], [0.395, 8.822, 22.986], [7.394, 6.016, 22.926], [0.334, 0.3, 14.079], [2.144, 4.724, 22.558], [7.394, 2.138, 21.46], [10.329, 9.967, 18.122], [4.02, 4.587, 19.227], [0.395, 2.137, 21.459], [5.645, 3.258, 21.164], [9.426, 7.089, 17.325], [0.559, 8.847, 15.767], [0.056, 4.158, 15.607], [5.647, 0.732, 20.978], [9.145, 4.723, 22.558], [0.393, 0.763, 22.93], [1.356, 1.461, 16.959], [4.874, 5.388, 15.274], [4.102, 3.044, 17.135], [10.226, 2.379, 12.766], [6.231, 6.181, 12.89], [6.987, 10.279, 12.689], [1.947, 5.202, 12.795], [5.245, 6.834, 16.946], [7.342, 8.337, 17.012], [7.25, 1.405, 14.034], [5.892, 1.709, 17.058], [8.958, 8.595, 13.564], [2.007, 5.355, 15.483], [7.385, 2.065, 19.254]]}, "structure_after_r2SCAN": {"cell_angstrom": [10.5, 10.5, 28.0], "elements": "O Si O O O O O O O O O O O Si Si Si O O Si Si O O O O Si Si O Si Si O Si O Si O O O O Si O Si Si O O O Si O O O O O Si O O O O O O O Si O Si O Si O O Si Si Si Si O O O O Hf O O O Hf O O O Hf O O Hf O O Hf Hf O O Hf O O O O Hf O O O O Hf Hf O Hf O Hf Hf O Hf O O O Hf O O Hf O O Hf O O O Hf Hf O Hf O O O O Hf Hf O O Hf O O O O O Hf O O Ag Ag O Ag O Ag O Sr Ag O Sr Ag O", "tags": "1001100011101111001100100000111001101100011111010110100111100001110011001211212221112211222111111221212222212112122211212211211122122112211122211111111111111", "positions_angstrom": [[9.743, 10.402, 11.677], [8.002, 7.991, 5.9], [7.133, 3.147, 7.27], [7.921, 6.56, 9.298], [3.166, 8.677, 10.042], [8.863, 3.274, 5.363], [6.727, 7.056, 5.513], [1.797, 2.548, 8.35], [0.704, 8.473, 10.68], [2.344, 8.178, 12.641], [4.994, 6.41, 9.75], [3.029, 1.208, 6.436], [1.658, 0.572, 11.708], [6.264, 8.659, 11.734], [9.922, 3.364, 11.64], [3.674, 8.77, 13.438], [7.755, 9.486, 5.238], [6.931, 1.698, 5.014], [4.218, 3.661, 11.849], [3.244, 0.828, 11.904], [6.109, 5.636, 7.646], [7.339, 0.576, 7.374], [0.071, 3.003, 10.224], [2.779, 5.827, 8.251], [5.842, 5.8, 6.059], [6.678, 1.872, 8.141], [9.803, 2.257, 7.818], [6.895, 0.259, 5.815], [4.346, 9.682, 9.641], [2.413, 6.384, 10.722], [2.177, 7.962, 11.05], [10.271, 7.116, 8.031], [10.006, 3.238, 6.5], [3.318, 2.392, 12.281], [4.082, 4.804, 12.982], [5.298, 10.439, 5.818], [5.724, 3.038, 11.779], [6.951, 3.164, 10.756], [10.113, 4.796, 6.946], [2.876, 5.554, 6.652], [8.895, 7.682, 8.689], [7.09, 1.944, 9.695], [8.29, 3.28, 11.661], [5.753, 9.153, 10.208], [10.269, 9.744, 10.292], [7.571, 2.888, 14.847], [8.03, 8.326, 7.484], [3.726, 4.217, 10.374], [1.516, 6.285, 6.066], [7.169, 7.337, 11.704], [0.319, 0.714, 12.605], [4.183, 9.732, 7.983], [4.902, 8.165, 12.574], [0.881, 2.665, 5.851], [4.234, 6.1, 5.928], [9.042, 8.953, 9.653], [3.721, -0.108, 13.136], [3.978, 0.557, 10.474], [3.519, 5.701, 9.712], [3.01, 3.944, 6.458], [10.464, 6.344, 6.607], [6.355, 4.455, 5.243], [4.367, 0.51, 7.021], [10.194, 4.735, 12.446], [0.357, 0.427, 9.338], [6.456, 5.88, 9.196], [2.219, 2.569, 6.77], [7.271, 3.165, 5.658], [0.398, 2.01, 8.976], [6.718, 4.468, 9.894], [9.401, 7.14, 5.601], [5.075, 1.674, 7.924], [0.27, 4.089, 18.811], [8.93, 9.373, 22.292], [2.106, 8.776, 17.833], [0.146, 1.29, 19.08], [5.43, 7.91, 20.898], [9.053, 5.326, 18.616], [1.93, 0.133, 20.712], [1.931, 2.658, 20.9], [7.18, 0.167, 22.668], [8.932, 4.219, 14.234], [8.329, 9.493, 15.229], [3.639, 8.322, 14.963], [7.179, 6.791, 21.188], [3.678, 5.418, 22.66], [4.896, 9.006, 17.529], [10.092, -0.389, 15.767], [1.93, 9.375, 22.293], [3.681, 8.225, 22.72], [8.928, 0.127, 20.709], [5.537, 0.072, 18.493], [8.995, 1.183, 16.876], [7.177, 6.196, 18.997], [2.004, 3.405, 17.216], [8.655, 3.614, 17.664], [7.2, 2.458, 16.819], [3.68, 0.167, 22.663], [1.93, 7.908, 20.901], [6.024, 3.957, 17.236], [5.431, 5.384, 20.707], [2.122, 4.977, 18.634], [3.68, 1.542, 21.193], [8.93, 2.653, 20.904], [5.43, 4.127, 22.289], [7.177, 2.977, 22.718], [3.678, 6.794, 21.19], [0.089, 2.707, 17.311], [7.179, 8.225, 22.715], [3.622, 7.683, 16.912], [3.613, 0.877, 18.924], [0.181, 2.974, 22.718], [7.268, 9.409, 18.513], [5.431, 9.376, 22.292], [8.932, 7.904, 20.9], [0.177, 5.415, 22.668], [8.77, 0.127, 18.667], [3.672, 6.621, 18.97], [8.933, 5.377, 20.707], [1.812, 0.114, 18.478], [1.924, 5.382, 20.71], [3.68, 2.977, 22.718], [0.241, 6.604, 19.111], [0.409, 7.52, 17.239], [0.179, 6.788, 21.194], [1.996, 6.224, 16.91], [5.304, 5.31, 18.554], [8.13, 5.935, 14.386], [0.18, 8.224, 22.72], [7.179, 5.418, 22.66], [0.412, 0.112, 14.034], [1.93, 4.126, 22.291], [7.179, 1.54, 21.194], [10.089, 9.348, 17.819], [3.823, 4.035, 18.922], [0.18, 1.539, 21.192], [5.43, 2.659, 20.898], [9.206, 6.487, 17.028], [0.295, 8.277, 15.422], [-0.181, 3.769, 15.509], [5.432, 0.133, 20.711], [8.93, 4.125, 22.292], [0.178, 0.165, 22.664], [1.158, 0.894, 16.756], [4.888, 4.566, 15.233], [3.822, 2.367, 16.777], [10.355, 2.258, 12.738], [6.178, 5.902, 13.172], [7.039, 9.791, 12.528], [1.852, 5.194, 12.73], [5.101, 6.339, 16.74], [7.159, 7.797, 16.657], [7.215, 0.891, 13.913], [5.675, 1.136, 16.796], [8.898, 8.14, 13.274], [2.08, 4.453, 15.258], [7.18, 1.472, 18.982]]}, "run_times": ["melt and quench of 2 cells with the learned potential PET-MAD, 64 runs (157 atoms): 2,708 to 5,599 s each on 4 vCPUs (AMD EPYC, Intel Xeon).", "r²SCAN relaxation, 125 runs (157 atoms): 108 to 845 s each on 16 vCPUs (AMD EPYC, Intel Xeon).", "HSE06 single point, 4 runs (157 atoms): 424 to 968 s each on 16 vCPUs (AMD EPYC, Intel Xeon)."]}